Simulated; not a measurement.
{"formula": "Mo2CoPt", "space_group": "Pmm2", "property": "electric field gradients and quadrupole couplings", "method": {"name": "r²SCAN", "program": "dft", "known_error": "These runs use the DFT code's usual PAW data, as the ground state did."}, "notes": ["The gradients are for atoms at rest. Vzz is the tensor's principal value of largest size. A coupling is the size of eQVzz/h, for the isotope's tabulated quadrupole moment Q (Stone, IAEA, INDC(NDS)-0833, 2021). A site's number counts its element's sites in the structure's order.", "Spin–orbit coupling is left out, which can move the gradients at and beside Pt. In our tests it moved some heavy elements' by next to nothing, and Bi's in Bi₂Se₃ by over half.", "We haven't compared a gradient at Pt with measurement, so the known error doesn't cover it.", "The gradients are those of the magnetic state, whose order, uneven filling of the orbitals or slight distortion can give a site a gradient or an asymmetry that the structure's symmetry forbids. Where it makes a site's atoms differ, the largest is given. An NQR line leaves out the hyperfine field of that order, which would split it.", "The remaining notes are on the crystal's structure and ground state.", "r²SCAN puts the magnetic metals Cr, Fe and Co too low in energy beside many of their compounds, so one that has been made can seem unstable, most of all where that element is among its competing phases.", "r²SCAN can give a metal moments that are too large, or that the real one lacks, and can choose the wrong order."], "caution": "Some of these results are doubtful; see the notes after them.", "values": {"sites": {"Mo1": {"Vzz_1e21_V_per_m2": -5.78, "asymmetry": 0.2, "isotope": "95Mo", "quadrupole_coupling_size_MHz": 3.07, "highest_NQR_line_MHz": 0.914}, "Mo2": {"Vzz_1e21_V_per_m2": -4.14, "asymmetry": 0.58, "isotope": "95Mo", "quadrupole_coupling_size_MHz": 2.2, "highest_NQR_line_MHz": 0.624}, "Co": {"Vzz_1e21_V_per_m2": 1.84, "asymmetry": 0.21, "isotope": "59Co", "quadrupole_coupling_size_MHz": 18.7, "highest_NQR_line_MHz": 3.99}, "Pt": {"Vzz_1e21_V_per_m2": 11.7, "asymmetry": 0.02, "Vzz_axis": "along a (towards a neighbouring Pt)"}}}, "structure": {"cell": {"a": 2.707, "b": 4.383, "c": 4.798}, "sites": [["Mo", "1a", 0, 0, 0], ["Mo", "1b", 0, 0.5, 0.3343], ["Co", "1c", 0.5, 0, 0.483], ["Pt", "1d", 0.5, 0.5, 0.821]], "relaxed_in": "r²SCAN", "starting_structure": "a calculated one from the Alexandria database"}, "ground_state": {"method": "r²SCAN", "program": "dft", "energy_above_hull_meV_per_atom": 81, "magnetic_order": "antiferromagnetic"}, "notes_on_the_results": {"notes": ["By Löwdin's projections in the DFT code, Pt's d orbitals hold 8.77 electrons, and dxy + dx²−y² − (dxz + dyz)/2 − dz² is +0.04, with z along the axis of Vzz. These counts move charge from anions to cations, so they compare only between sites with like neighbours, and to about 0.03 electron. A positive imbalance makes Vzz more positive, but uneven p orbitals, which aren't counted, often outweigh it.", "The gradient at Pt is what is left of large parts that cancel.", "At Mo1, Mo2 and Co, a coarser mesh of k-points may change the gradient by up to a quarter, or by 0.04 × 10²¹ V/m² where it is small."]}, "run_times": {"this_property": ["r²SCAN single point with electric field gradients (8 atoms, 3,510 k-points, spin-polarised): 3.2 min on 16 vCPUs (Intel Xeon).", "r²SCAN single point with electric field gradients on a coarser k-mesh as a check (8 atoms, 1,800 k-points, spin-polarised): 2.5 min on 16 vCPUs (Intel Xeon).", "r²SCAN single point (8 atoms, 891 k-points, spin-polarised): 44 s on 16 vCPUs (AMD EPYC).", "Together these used 1.7 vCPU-hours."]}}